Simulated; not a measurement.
{"formula": "TlPdPuSe3", "space_group": "Cmcm", "property": "magnetic ground state among collinear orders", "method": {"name": "r²SCAN+rVV10", "program": "dft", "known_error": "On compounds of Ce, Yb and the actinides in our tests, it told rightly whether a magnet has a net moment or is an antiferromagnet in 29 of 41, and gave moments to 30 of 43 that have no magnetic order."}, "notes": ["The moments are spins alone, and a site's is that within a sphere whose radius is about 0.4 of its atom's shortest bond.", "A label such as Se1 counts that element's sites, in the structure's order.", "The values with spin–orbit coupling rest on a further run, with no atom moved and the spins started along c. All the others leave it out. A small change in an actinide's spin doesn't show that the coupling matters little.", "A partly filled 5f shell has several states in r²SCAN, and a calculation can end in one that is up to 0.1 eV per atom above the lowest, with another gap and another ranking of the magnetic orders.", "The moments on plutonium are the spins alone, without the orbital moment, which opposes the spin and is usually as large or larger. The real moments on plutonium, and their order, may be quite different, or they may vanish. With five 5f electrons plutonium's real moment is about 1 μB at most, and with six it is zero, so a larger spin here doesn't mean a larger real moment.", "r²SCAN puts the filled 5f levels of plutonium too high and the empty ones too low, which can close a gap.", "r²SCAN+rVV10 can give a metal moments that are too large, or that the real one lacks, and can choose the wrong order."], "caution": "Some of these results are doubtful; see the notes after them.", "structure": {"cell": {"a": 4.125, "b": 13.397, "c": 10.795}, "sites": [["Tl", "4c", 0, 0.2468, 0.25], ["Pd", "4c", 0, 0.572, 0.25], ["Pu", "4a", 0, 0, 0], ["Se", "4c", 0, 0.9484, 0.25], ["Se", "8f", 0, 0.3605, 0.5331]], "relaxed_in": "r²SCAN+rVV10", "starting_structure": "a calculated one from the Alexandria database"}, "values": {"magnetic_order": "antiferromagnetic", "kind_of_order_is_decided_in_this_method": true, "net_moment_μB_per_formula_unit": 0.0, "site_moments_μB": {"Pd": [0.26, -0.26], "Pu": [4.25, -4.25], "Se1": [0.17, -0.17], "Se2": [0.13, -0.13]}, "with_spin_orbit": {"sizes_of_spin_moments_μB": {"Pd": 0.24, "Pu": 4.01, "Se": 0.13}}, "without_it_on_the_same_k_points": {"sizes_of_spin_moments_μB": {"Pd": 0.3, "Pu": 4.23, "Se": 0.15}}, "list_of_orders": [{"order": "the ground state's order (spins opposed in none of the Pu–Pu pairs at 4.12 Å, none at 5.40 Å and all at 7.00 Å)", "energy_meV_per_magnetic_atom": -7.6}, {"order": "parallel spins", "energy_meV_per_magnetic_atom": 0}, {"order": "spins opposed in none of the Pu–Pu pairs at 4.12 Å, half at 5.40 Å and all at 7.00 Å", "energy_meV_per_magnetic_atom": 8.5}, {"order": "spins opposed in none of the Pu–Pu pairs at 4.12 Å, half at 5.40 Å and none at 7.00 Å", "energy_meV_per_magnetic_atom": 13.9}, {"order": "spins opposed in none of the Pu–Pu pairs at 4.12 Å, all at 5.40 Å and all at 7.00 Å", "energy_meV_per_magnetic_atom": 23}]}, "ground_state": {"method": "r²SCAN+rVV10", "program": "dft", "energy_above_hull_meV_per_atom": 72}, "notes_on_the_results": {"notes": ["By their coarse meshes of k-points, the list's energies can be several meV off.", "Spins are parallel out to 6.79 Å, and opposed in all of the Pu–Pu pairs at 7.01 Å and in none at 8.25 Å. The spins form alternating (010) layers, 6.7 Å apart. The pairs that Se bridges at over 140° are Pu–Se–Pu at 5.40 Å (151°), all parallel.", "This is the lowest state found from nine collinear starts. The list's distances and energies, per Pu, are from rougher runs with fewer k-points, on the structure relaxed from parallel spins. With the two compared states relaxed and with the full k-points, this state lies 6.9 meV per Pu below parallel spins. The list leaves out further states, from +15.9 up."]}}